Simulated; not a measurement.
{"material": "amorphous Ge₁₇Se₅₅S₂₈", "nominal_atomic_percent": {"Ge": 17.0, "S": 28.0, "Se": 55.0}, "how_its_cells_were_made": "A learned potential (a NEP) cooled 6 melts of about 100 atoms (starting temperature 1200 K) at 0.7 K/ps, under 0.3 GPa, and another, PET-MAD, annealed them. VASP, in r²SCAN+rVV10 without spin, then relaxed each glass's atoms and volume at 0 K. The melts were cooled under a load, which was chosen to bring six trial glasses near their measured densities. So fast a quench leaves more disorder than a real glass has, and the composition may really crystallise or unmix.", "cell": "Number 1 of 6. One cell's values scatter about the glass's.", "atoms_in_the_cell": {"Ge": 17, "S": 28, "Se": 55}, "structure": {"method": "A learned potential's quench, last relaxed in r²SCAN+rVV10 by our DFT code.", "cubic_cell_side_angstrom": 14.403, "positions_angstrom": {"Ge": [[13.34, 0.88, 1.72], [4.77, 2.1, 6.08], [1.21, 13.3, 9.97], [0.11, 3.63, 2.16], [2.24, 12.28, 7.3], [2.87, 9.23, 12.97], [12.96, 6.94, 4.85], [4.29, 13.34, 4.63], [1.29, 9.19, 5.65], [14.0, 6.13, 10.77], [8.48, 11.64, 13.21], [10.93, 10.8, 10.73], [12.41, 12.59, 0.91], [0.81, 6.29, 7.33], [10.76, 13.81, 6.46], [6.71, 1.43, 8.8], [9.41, 11.24, 7.28]], "S": [[11.64, 8.54, 5.65], [11.76, 0.23, 0.27], [8.43, 3.68, 0.95], [8.6, 7.22, 3.46], [0.64, 8.48, 7.64], [13.45, 13.2, 10.6], [13.35, 5.43, 6.48], [2.26, 11.4, 12.69], [6.9, 6.94, 8.26], [13.81, 13.26, 2.53], [7.37, 10.52, 6.71], [14.08, 4.89, 12.66], [3.85, 2.76, 8.02], [0.45, 2.05, 0.57], [4.37, 8.92, 7.36], [1.62, 14.3, 7.98], [4.93, 6.96, 7.93], [3.88, 9.03, 0.58], [3.27, 0.9, 4.96], [3.52, 5.09, 0.14], [1.26, 11.75, 0.03], [5.43, 3.9, 4.87], [2.52, 5.72, 6.02], [9.38, 13.3, 8.16], [0.2, 1.41, 11.66], [6.54, 0.85, 6.63], [12.03, 5.76, 9.76], [5.59, 3.39, 8.91]], "Se": [[10.83, 11.67, 5.43], [10.63, 11.16, 1.57], [3.7, 13.66, 1.32], [2.13, 0.33, 11.64], [10.61, 2.8, 6.07], [10.88, 5.41, 11.63], [6.84, 4.16, 12.17], [6.04, 9.17, 0.43], [2.29, 3.99, 3.07], [12.97, 14.39, 7.0], [1.44, 5.45, 9.44], [5.89, 14.18, 12.19], [0.31, 8.12, 3.77], [4.5, 12.17, 6.67], [0.08, 2.41, 9.64], [5.91, 12.89, 1.46], [8.85, 12.55, 1.01], [3.64, 8.84, 5.28], [12.58, 1.87, 8.47], [6.73, 6.82, 0.39], [6.15, 11.89, 12.69], [13.01, 2.39, 3.51], [7.17, 10.37, 4.52], [12.85, 11.35, 9.49], [5.36, 6.97, 11.47], [7.41, 3.21, 4.19], [9.78, 9.64, 9.01], [8.8, 9.28, 13.05], [9.81, 0.93, 4.9], [6.45, 13.73, 3.66], [2.85, 12.31, 3.05], [6.71, 8.1, 4.16], [7.18, 7.85, 10.37], [7.22, 2.13, 2.13], [9.94, 12.73, 11.7], [3.96, 2.97, 14.19], [12.22, 3.69, 12.46], [5.62, 14.0, 9.83], [0.92, 7.95, 13.5], [8.45, 2.88, 13.35], [8.99, 3.62, 7.56], [1.88, 3.71, 5.35], [11.1, 9.13, 12.44], [8.94, 2.09, 9.36], [3.75, 8.62, 10.87], [0.7, 11.49, 5.66], [4.82, 2.97, 11.99], [14.17, 8.41, 11.49], [13.46, 5.65, 1.43], [2.12, 11.2, 9.41], [13.57, 10.99, 14.03], [10.14, 7.38, 6.74], [5.09, 5.79, 1.61], [9.33, 5.92, 5.07], [11.82, 5.76, 3.11]]}}, "density": {"method": "The volume that VASP's r²SCAN+rVV10 gave after the learned potential's quench.", "known_error": "It was about 4% under the measured density in 32 chalcogenide glasses and films.", "g_per_cm3": 3.6}, "thermal_conductivity": {"method": "Calculated by the harmonic theory of Allen and Feldman, in r²SCAN+rVV10 without spin, by our plane-wave PAW DFT code. That relaxed the cell's atoms again at its volume, to 0.003 eV/Å, and found its force constants by perturbation theory, at 300 eV and Γ. They were interpolated to 4×4×4 wavevectors, with the long-ranged forces of the Born charges. A mode's diffusivity sums its couplings to the others by the heat flux, and we gave that sum's delta function a Gaussian's standard deviation of 0.44 meV, which is four spacings of the lower half of the modes. The modes have Bose–Einstein statistics, and the structure is frozen at every temperature. Anharmonicity, the long free paths of sound waves, any electrons' heat and a film's interfaces are left out.", "known_error": "It usually reads low, and it failed its check on changes. For about 35 chalcogenide glasses and films at room temperature, it gave a median of about 0.75 of the measured value, and 0.6 to 1.15 for eight in ten. Most bulk selenides read about 0.7, as did Ge₂Sb₂Te₅, the best-measured film, while one laboratory's films and two Te-rich glasses mostly read high. It followed the changes among bulk Ge–Ga–Se glasses, but among like tellurides it did worse than assuming none. Other temperatures are unchecked, and many such glasses soften or crystallise below 600 K.", "at_300_k_w_per_m_k": 0.127, "along_x_y_and_z_at_300_k_w_per_m_k": [0.128, 0.136, 0.117], "by_temperature_w_per_m_k": {"100 K": 0.116, "150 K": 0.122, "200 K": 0.125, "250 K": 0.126, "300 K": 0.127, "400 K": 0.128, "500 K": 0.128, "600 K": 0.129}}, "dielectric_response": {"method": "Perturbation theory in r²SCAN+rVV10 by our DFT code, on one shifted k-point, with the ions' part from the harmonic modes at Γ. One soft mode can dominate that part in a cell.", "known_error": "These weren't checked against measurements, and defect levels in a quenched cell's gap can inflate them. In 99 chalcogenide cells the electronic constant was a median 6% above that of a method in VASP, and the static one 9%.", "electronic_dielectric_constant": 5.79, "static_dielectric_constant": 7.16, "mean_born_charges_e": {"Ge": 2.39, "S": -0.82, "Se": -0.32}}, "run_times": ["r²SCAN+rVV10 relaxation, perturbation theory with a field and Allen–Feldman sums in our DFT code (100 atoms): 934 s on 16 vCPUs (AMD EPYC)."]}